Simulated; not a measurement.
{"formula": "Mg7Cu2Ga2", "space_group": "C2/m", "property": "plasma frequency and Fermi velocity", "method": {"name": "r²SCAN", "program": "The DFT code and BoltzTraP2 26.3.1", "known_error": "In our tests on 28 metals, its plasma frequencies missed the measured ones by 13% in the median and were mostly too high, most of all in the magnets Fe and FeSn, at 1.7 and 2.6 times the measured."}, "notes": ["BoltzTraP2 interpolated the bands from 5863 irreducible k-points. The sums over the Fermi surface are at 300 K, without spin–orbit coupling. The plasma frequency is Drude's, unscreened. All electrons are taken to have one mean free path λ, which isn't calculated. Correlations that make electrons heavier are left out."], "values": {"plasma_frequency_eV": 5.2, "rms_fermi_velocity_1e5_m_per_s": 7.65, "resistivity_times_mean_free_path_1e-16_ohm_m2": 14.7, "lowest_plasma_frequency_eV": 4.76, "highest_plasma_frequency_eV": 5.97, "resistivity_times_mean_free_path_along_best_axis_1e-16_ohm_m2": 11.8, "resistivity_times_mean_free_path_along_worst_axis_1e-16_ohm_m2": 16.8}, "structure": {"cell": {"a": 7.041, "b": 8.228, "c": 7.598, "beta": 111.41}, "sites": [["Mg", "2a", 0, 0, 0], ["Mg", "4i", 0.1682, 0, 0.4378], ["Mg", "8j", 0.2188, 0.3119, 0.183], ["Cu", "4h", 0, 0.3015, 0.5], ["Ga", "4i", 0.407, 0, 0.2177]], "relaxed_in": "r²SCAN", "starting_structure": "a calculated one from the Alexandria database"}, "ground_state": {"method": "r²SCAN", "program": "dft", "energy_above_hull_meV_per_atom": 79, "magnetic_order": "none"}, "notes_on_the_results": {"notes": ["The plasma frequency is 5.97 eV at 5° from the normal to the ab plane, 4.78 along b and 4.76 at 5° from a, with a root mean square of 5.20. On their own k-mesh, these sums have 0.33 states per eV and atom at the Fermi level.", "The resistivity times λ is 11.8 × 10⁻¹⁶ Ω m² at 10° from the normal to the ab plane and 16.8 across that direction, with a harmonic mean of 14.7."]}, "run_times": {"this_property": ["r²SCAN single point with band energies, 13 runs (11 atoms, 240 k-points): from 9 s (bands at 107 k-points) to 47 s (bands at 1,466 k-points) on 16 vCPUs, summing to 5.6 min.", "BoltzTraP2, band interpolation and Boltzmann transport, 4 runs (11 atoms, 6 bands): from 6 s (107 irreducible k-points) to 22 s (2,045 irreducible k-points) on 4 vCPUs (AMD EPYC), summing to 43 s.", "BoltzTraP2, band interpolation and Boltzmann transport (11 atoms, 6 bands, 5,863 irreducible k-points): 2.1 min on 32 vCPUs (AMD EPYC).", "Together these used 2.7 vCPU-hours."]}}